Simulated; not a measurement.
{"formula": "Mg2ZnO3", "space_group": "P-3m1", "property": "point defect", "of": {"defect": "O vacancy", "site": ["O", "2d", "1/3", "2/3", 0.8283]}, "method": {"name": "DD-RSH-CAM supercell at one k-point, with the atoms held where r²SCAN left them after a search in PBEsol, and corrected for its size", "program": "VASP 6.6.1, with our DFT code for the band gap and the permittivities, and pydefect 0.10.1 for the correction", "known_error": "Seven anion vacancies' levels were 0.2 eV from measured ones on average."}, "notes": ["In our tests on nine oxides of Zn, Cd or main-group metals, DD-RSH-CAM's gap was always wider than the measured one, by 0.7 eV on average. So this gap may be too wide, and levels may lie nearer one edge or both than is given.", "The remaining notes are on the crystal's structure and ground state.", "The gap in r²SCAN is typically 20 to 30% too narrow, by our tests."], "caution": "Some of these results are doubtful; see the notes after them.", "values": {"host_band_gap_eV": 6.71, "stable_charges": [2, 1, 0], "further_charges_may_be_stable": true, "transition_levels": [{"charges": "+2/+1", "above_valence_band_eV": 3.77, "below_conduction_band_eV": 2.95}, {"charges": "+1/0", "above_valence_band_eV": 4.21, "below_conduction_band_eV": 2.5}]}, "structure": {"cell": {"a": 2.991, "c": 7.307}, "sites": [["Mg", "2d", "1/3", "2/3", 0.3341], ["Zn", "1a", 0, 0, 0], ["O", "1b", 0, 0, 0.5], ["O", "2d", "1/3", "2/3", 0.8283]], "relaxed_in": "r²SCAN", "starting_structure": "a calculated one from the Materials Project"}, "ground_state": {"method": "r²SCAN", "program": "our DFT code", "energy_above_hull_meV_per_atom": 34, "magnetic_order": "none"}, "notes_on_the_results": {"notes": ["Charges from +2 to 0 were calculated, in a supercell of 96 atoms whose images lie 10.4 Å apart. There, at one mean-value k-point, away from Γ, VASP relaxed seven defect structures with PBEsol, and then, with r²SCAN, the best at each charge that the defect held. A relaxation stops, often at its first step in the second functional, once it is predicted to gain under 4 meV more in the first or 8 meV in the second, and that gain is counted. One that runs out of steps may have up to 50 meV left. The size correction (after Kumagai and Oba) uses a static permittivity of 12.3 to 14.2 by axis. Of two sites it is on the one that is lowest at a charge of +2, by 0.98 eV in PBEsol. Its other charges were started only there, and on another site its levels may differ.", "VASP then ran DD-RSH-CAM on three of the defect's structures and on the perfect cell, with the atoms held. Those are the states that were stable in r²SCAN or might become so, and the hybrid hasn't tested any other charge. The valence-band top is the perfect cell's highest level, moved by r²SCAN's step from its k-point to the true top, and the gap of 6.7 eV is DD-RSH-CAM's by our DFT code. DD-RSH-CAM's share of exact exchange falls from 100% at short range to 29% at long range, which is the inverse of the crystal's electronic permittivity, and is half way between at 0.3 Å.", "As the Fermi level rises through the gap, the defect's charge goes from +2 to +1, then 0. (+2/+1) lies 3.77 eV above the valence-band top and 2.95 eV below the conduction-band bottom. (+1/0) lies 4.21 eV above the valence-band top and 2.50 eV below the conduction-band bottom. No negative state was found to be stable in the gap.", "Counting from the valence-band top, the study from r²SCAN's energies, in HSE06's gap of 5.0 eV, has (+2/+1) at 2.66 eV; (+1/0) at 2.97 eV. That puts (+2/+1) 2.30 eV and (+1/0) 2.00 eV below HSE06's conduction-band bottom.", "At a charge of +2, its 3 nearest Mg (at first 2.10 Å away) move about 0.2 Å outwards, and its 3 nearest Zn (at first 2.13 Å away) move about 0.15 Å outwards. At a charge of +1, with one unpaired electron, its 3 nearest Mg (at first 2.10 Å away) move about 0.1 Å outwards, and its 3 nearest Zn (at first 2.13 Å away) move about 0.05 Å outwards. At a charge of 0, its 3 nearest Mg (at first 2.10 Å away) move about 0.1 Å outwards, and its 3 nearest Zn (at first 2.13 Å away) move about 0.2 Å inwards.", "No run was made at a negative charge, since the search stops where PBEsol shows no level of the defect's own for more electrons, so such a state isn't ruled out.", "The remaining notes are on the crystal's structure and ground state.", "Learned potentials relaxed some other structures of this formula and put them higher, and DFT didn't calculate them, so one may still be lower."]}, "run_times": {"this_property": ["Our DFT code, r²SCAN DFPT permittivity and Born charges with their ground state (6 atoms, 243 k-points, further k-points of its own for the field's response): 9 s on 4 vCPUs (AMD EPYC).", "Our DFT code, RPA@r²SCAN dielectric matrix at one q-point with its ground state (6 atoms, 9 k-points, 508 empty bands, 150 eV screening cutoff): 5 s on 4 vCPUs (AMD EPYC).", "Our DFT code, DD-RSH-CAM single point (6 atoms, 147 k-points): 8 s on 16 vCPUs (Intel Xeon).", "Our DFT code, DD-RSH-CAM's screened stand-in single point with band energies (6 atoms, 147 k-points, bands at 3 k-points): 26 s on 16 vCPUs (AMD EPYC).", "Our DFT code, r²SCAN single point (6 atoms, 243 k-points): 3 s on 4 vCPUs (AMD EPYC 9R45).", "Our DFT code, HSE06 single point with band energies (6 atoms, 147 k-points, bands at 3 k-points): 15 s on 16 vCPUs (AMD EPYC).", "Our DFT code, r²SCAN single point with band energies (6 atoms, 400 k-points, bands at 4 k-points): 3 s on 4 vCPUs (AMD EPYC 9R45).", "Our DFT code, r²SCAN DFPT Γ-point phonons, permittivity and Born charges with their ground state (6 atoms, 243 k-points, further k-points of its own for the field's response): 12 s on 4 vCPUs (AMD EPYC 9R45).", "pydefect, finite-size charge corrections, 9 runs: 2 to 3 s each on 4 vCPUs, summing to 22 s.", "Its runs, timed or not, include those on the perfect crystal, and the semilocal search for the defect's structures."]}}